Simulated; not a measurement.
{"formula": "HfRhPdGa", "space_group": "F-43m", "property": "optical response and colour of a metal", "method": {"name": "r²SCAN", "program": "dft", "known_error": "In our tests on 21 metals, its reflectance near 633 nm missed the measured one by 4 percentage points in the median, but by 19 to 28 in copper, TiN and AuAl₂, and in an earlier test by 38 in VN."}, "notes": ["The spectrum is that of independent particles, without local fields or spin–orbit coupling. The free electrons' damping isn't calculated, but taken as 0.1 eV. The transitions between bands are smeared by 0.1 eV, and their lifetimes, which would smooth peaks and dips, are left out.", "A reflectance is a flat surface's at normal incidence, and the colour is that of its mirror reflection in daylight. They and ε are means over polarisations. The film is free-standing and has that mean ε, and the sunlight is AM1.5G. The sphere is far smaller than the wavelength, and a value for a range is a mean over photon energy. The dip is the lowest clear local minimum from 390 to 750 nm, and its place is only rough.", "The lowest plasmon is taken as the first energy at which ε₁ rises through zero with an ε₂ under 2, or under 5 if that zero is sharp. The strongest peak of energy loss can lie far higher. Over 8 eV ε₁ often grazes zero, so the plasmon can be many eV wide, and another zero could have counted. Its energy hasn't been tested against measurement."], "values": {"unscreened_plasma_energy_of_free_electrons_eV": 4.71, "lowest_plasmon_eV": 14.64, "interband_onset_eV": null, "reflectance_percent": {"450 nm": 44, "550 nm": 35, "633 nm": 34, "650 nm": 35}, "permittivity_at_633_nm": {"ε1": 3.0, "ε2": 8.3}, "dip_in_reflectance": {"wavelength_nm": 610, "reflectance_percent": 33}, "interband_ε2": {"0.5 eV": 51, "0.75 eV": 27, "1 eV": 26, "1.25 eV": 25, "1.5 eV": 13, "2 eV": 8.0, "3 eV": 13, "5 eV": 14}, "colour_CIELAB": {"L*": 66, "a*": 0, "b*": -8, "C*": 8}, "sunlight_absorbed_by_an_opaque_piece_percent": 47, "daylight_through_a_10_nm_film_percent": 41, "absorption_of_a_small_sphere_in_water_um2_per_um3": {"400 to 700 nm": 14, "700 to 1350 nm": 8.6}, "mean_interband_ε2_from_800_to_2500_nm": 26}, "structure": {"cell": {"a": 6.321}, "sites": [["Hf", "4a", 0, 0, 0], ["Rh", "4c", 0.25, 0.25, 0.25], ["Pd", "4d", 0.75, 0.75, 0.75], ["Ga", "4b", 0.5, 0.5, 0.5]], "relaxed_in": "r²SCAN", "starting_structure": "a calculated one from the Alexandria database"}, "ground_state": {"method": "r²SCAN", "program": "dft", "energy_above_hull_meV_per_atom": 74, "magnetic_order": "none"}, "notes_on_the_results": {"notes": ["The mean ε₁ first rises through zero at 1.82 eV, but with an ε₂ of 8.8 that is too damped to count as a plasmon. The lowest zero that is sharp, or has little loss, is the plasmon at 14.64 eV.", "Up to 8 eV, the mean ε₂ of the transitions between bands has local peaks of 16 at 3.3 eV and 16 at 5.2 eV. It is already over 1 at 0.3 eV, the lowest energy that is looked at, so no onset is given. A clear window, in which it stays under 1 just above the plasmon, is looked for only where the plasmon lies under 5 eV.", "Between 0.5 and 5 eV, a small sphere of it in water absorbs with its most prominent peak at 1.79 eV, where its cross-section for each volume is 19 μm² per μm³ and ε is −0.66 + 9.0i. By 5 eV that cross-section has risen further, to 30. The sphere's plasmon needs ε₁ near −3.5 and a small ε₂."]}, "run_times": {"this_property": ["r²SCAN single point with independent-particle optics (4 atoms, 1,024 k-points, 73 bands, k·p interpolation between the k-points): 22 s on 4 vCPUs (Intel Xeon)."]}}